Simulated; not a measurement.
{"formula": "Bi2Ga4O9", "space_group": "Pbam", "property": "the elastic constants, and the bulk, shear and Young's moduli", "method": {"name": "small strains, starting from the crystal as relaxed in RPBE", "program": "our DFT code", "run_in": "RPBE", "as_run": ["Our DFT code strained the relaxed crystal, in RPBE."], "in_general": "The cell is strained slightly along each independent direction, its atoms are relaxed, and the elastic constants are read from the stresses, in the ground state's own method and magnetic order. The moduli are Hill's means for a dense polycrystal at 0 K. They say how a perfect crystal gives at first, and nothing of when it yields or breaks. Our DFT code, VASP or ABINIT gives the forces and stresses, and our own scripts fit the constants to them. Outside our DFT code they also relax the atoms, and they correct VASP's stress for its cutoff."}, "notes": ["Our DFT code strained the relaxed crystal, in RPBE."], "values": {"bulk_modulus_in_GPa": 78, "shear_modulus_in_GPa": 46, "Young's_modulus_in_GPa": 116}, "structure": {"cell": {"a": 8.181, "b": 8.568, "c": 6.059}, "sites": [["Bi", "4g", 0.1849, 0.3212, 0], ["Ga", "4e", 0, 0, 0.2595], ["Ga", "4h", 0.1483, 0.6595, 0.5], ["O", "2d", 0, 0.5, 0.5], ["O", "4g", 0.1481, 0.0627, 0], ["O", "4h", 0.1342, 0.0877, 0.5], ["O", "8i", 0.1251, 0.7885, 0.2449]], "relaxed_in": "RPBE", "starting_structure": "a measured one from the Crystallography Open Database"}, "notes_on_the_results": {"notes": ["Elastic constants in GPa (atoms relaxed under strains of about 1%, x along a and y in the plane of a and b): C₁₁ = 116, C₁₂ = 53.9, C₁₃ = 41.7, C₂₂ = 124, C₂₃ = 51.8, C₃₃ = 178, C₄₄ = 55.1, C₅₅ = 33.9, C₆₆ = 62.3.", "A polycrystal, by Hill's mean: bulk modulus 78.2 GPa, shear modulus 46.4 GPa, Young's modulus 116 GPa, Poisson's ratio 0.25."]}, "run_times": {"this_calculation": ["Our DFT code, RPBE relaxation in a fixed cell for the elastic constants, 7 runs (30 atoms, 54 k-points): from 9 s (1 step) to 45 s (6 steps) on 16 vCPUs, summing to 3.0 min."]}}